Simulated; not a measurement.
{"formula": "Cs2UCl6", "space_group": "P-3m1", "property": "magnetic ground state among collinear orders", "method": {"name": "r²SCAN+U (U = 1 eV on uranium)", "program": "dft", "known_error": "On oxides and halides of Ce and uranium we have tested it on only two measured magnets, which are too few to give its error."}, "notes": ["The moments are spins alone, and a site's is that within a sphere whose radius is about 0.4 of its atom's shortest bond.", "The values with spin–orbit coupling rest on a further run, with no atom moved and the spins started along c. All the others leave it out.", "The moments on uranium are the spins alone, without the orbital moment, which opposes the spin and is usually as large or larger. The real moments on uranium, and their order, may be quite different, or they may vanish.", "In our tests on UO₂, CeO₂ and CeF₃, the gap in r²SCAN+U was about 1 to 3 eV too narrow (against the measured gaps in Chen and Kaltsoyannis, J. Phys. Chem. C 126, 11426, 2022; Lukens et al., Chemical Science, 2023; and Itoh et al., Journal of Luminescence, 2009).", "With spin–orbit coupling a gap in r²SCAN+U is usually too narrow, so it needn't be nearer the real one than the gap without."], "caution": "Some of these results are doubtful; see the notes after them.", "structure": {"cell": {"a": 7.533, "c": 6.126}, "sites": [["Cs", "2d", "1/3", "2/3", 0.2669], ["U", "1a", 0, 0, 0], ["Cl", "6i", 0.1673, 0.8327, 0.7597]], "relaxed_in": "r²SCAN+U (U = 1 eV on uranium)", "starting_structure": "a measured one from the Crystallography Open Database"}, "values": {"magnetic_order": "ferromagnetic", "kind_of_order_is_decided_in_this_method": false, "net_moment_μB_per_formula_unit": 2.0, "magnetisation_T": 0.077, "site_moments_μB": {"U": 1.88}, "with_spin_orbit": {"sizes_of_spin_moments_μB": {"U": 1.77}, "net_spin_moment_μB_per_formula_unit": 1.9}, "without_it_on_the_same_k_points": {"sizes_of_spin_moments_μB": {"U": 1.88}, "net_spin_moment_μB_per_formula_unit": 2.0}, "list_of_orders": [{"order": "spins opposed in all of the U–U pairs at 6.13 Å and 2/3 at 7.53 Å", "energy_meV_per_magnetic_atom": -0.1}, {"order": "spins opposed in all of the U–U pairs at 6.13 Å and none at 7.53 Å", "energy_meV_per_magnetic_atom": 0.0}, {"order": "spins opposed in none of the U–U pairs at 6.13 Å and 2/3 at 7.53 Å", "energy_meV_per_magnetic_atom": 0.0}, {"order": "parallel spins", "energy_meV_per_magnetic_atom": 0}]}, "ground_state": {"method": "r²SCAN+U", "program": "dft", "energy_above_hull_meV_per_atom": 0}, "notes_on_the_results": {"notes": ["By their coarse meshes of k-points, the list's energies can be several meV off.", "The lowest orders that were compared lie within 1 meV per magnetic atom of each other, so in this method the crystal would order only below about 10 K, if at all, unless other pairs of spins couple more strongly.", "The magnetic order is undecided, since the lowest states are too close to rank with confidence. One of them has opposed spins and no net moment, and the values are for another.", "No state is clearly lower than this one, of those found from five collinear starts. The list's distances and energies, per U, are from rougher runs with fewer k-points, on the structure relaxed from parallel spins. With the full k-points, and relaxed only where that promised a gain, the best other state lies 0.1 meV per U lower. That is so slight that parallel spins are shown by convention. The gap depends on the order: in r²SCAN+U and on the same k-points, another state, with opposed spins and no net moment, has a gap that is 0.09 eV wider. The list leaves out the state without moments, which lies at +1144.", "The electrons with a U may settle in several states, and this is the lowest that a search found in this cell."]}}